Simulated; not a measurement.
{"formula": "CaGeTe2", "space_group": "Pm", "property": "band gap under pressure", "method": {"name": "r²SCAN+rVV10, from cells of slightly less and more volume with the shape and atoms relaxed, at 0 K", "program": "dft", "known_error": "In our tests of r²SCAN on nine mostly stiff crystals without moments, the gap's dE/d ln V was on average 1.0 eV from the measured one and its dE/dP 7 meV per GPa, though a soft crystal's error per GPa can be many times that."}, "notes": ["The slopes leave out spin–orbit coupling, which can change them.", "The remaining notes are on the crystal's structure and ground state.", "Without spin–orbit coupling, a narrow gap in r²SCAN+rVV10 of a compound of Sb, Te, Hg or Tl can be too wide as well as too narrow."], "values": {"gap_slope_with_pressure_meV_per_GPa": -43.6, "gap_slope_with_log_volume_eV": 1.5, "least_direct_gap_slope_with_log_volume_eV": 1.13, "hydrostatic_bulk_modulus_GPa": 34.5}, "structure": {"cell": {"a": 4.486, "b": 4.326, "c": 6.294, "beta": 92.11}, "sites": [["Ca", "1a", 0, 0, 0], ["Ge", "1b", 0.4257, 0.5, 0.5452], ["Te", "1a", 0.0147, 0, 0.5034], ["Te", "1b", 0.4964, 0.5, 0.988]], "relaxed_in": "r²SCAN+rVV10", "starting_structure": "a calculated one from the Alexandria database"}, "ground_state": {"method": "r²SCAN+rVV10", "program": "dft", "energy_above_hull_meV_per_atom": 47, "band_gap_eV": 1.09, "band_gap_with_spin_orbit_eV": 1.01, "magnetic_order": "none"}, "notes_on_the_results": {"notes": ["With 2% less and more volume (steps of 0.02 in ln V), and the shape and atoms relaxed, the pressure changes by +0.72 and −0.66 GPa, which is a bulk modulus of 34.5 GPa. Each 1% of volume changes a by 0.40%, b by 0.23% and c by 0.36%, and the angles too.", "The r²SCAN+rVV10 gap changes by −32 meV when squeezed and by +28 meV when stretched, so dE/d ln V is 1.50 eV and dE/dP is −43.6 meV per GPa.", "The least direct gap changes by −21 meV when squeezed and by +24 meV when stretched, so its dE/d ln V is 1.13 eV and its dE/dP is −32.8 meV per GPa."]}, "run_times": {"this_property": ["r²SCAN+rVV10 relaxation in a fixed cell, 7 runs (4 atoms, 288 k-points): from 7 s (1 step) to 15 s (5 steps) on 16 vCPUs (AMD EPYC), summing to 77 s.", "r²SCAN+rVV10 single point with band energies, 3 runs (4 atoms, 72 k-points, bands at 86 k-points): 11 to 14 s each on 4 vCPUs (AMD EPYC), summing to 36 s.", "Together these used 23 vCPU-minutes."]}}